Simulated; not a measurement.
{"formula": "Y2ScAs2", "space_group": "P4/mbm", "property": "a calculation that gave no result", "of": {"calculation": "magnetocrystalline anisotropy", "settings": {"functional": "r2SCAN", "self-consistent": false}}, "method": {"name": "magnetocrystalline anisotropy, for the crystal as relaxed in r²SCAN", "program": "dft"}, "caution": "The crystal's structure or ground state is in some doubt; see the notes after the results.", "structure": {"cell": {"a": 7.55, "c": 3.993}, "sites": [["Y", "4g", 0.1557, 0.6557, 0], ["Sc", "2b", 0, 0, 0.5], ["As", "4h", 0.3463, 0.8463, 0.5]], "relaxed_in": "r²SCAN", "starting_structure": "a calculated one from the Alexandria database"}, "ground_state": {"method": "r²SCAN", "program": "dft", "energy_above_hull_meV_per_atom": 82, "magnetic_order": "ferromagnetic"}, "notes_on_the_results": {"notes": ["The anisotropy is not settled, since the spins' response to spin–orbit coupling could not be solved.", "The remaining notes are on the crystal's structure and ground state.", "DFT often gives a metal weak moments that the real one lacks, so this one's may not be real."]}, "run_times": {"this_calculation": ["r²SCAN single point with force-theorem magnetic anisotropy, stopped by an error (10 atoms, 250 k-points, spin-polarised): 35 s on 16 vCPUs (AMD EPYC)."]}}